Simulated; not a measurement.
{"formula": "Hf2AuAl3", "space_group": "R-3m", "property": "magnetic ground state among collinear orders", "method": {"name": "r²SCAN", "program": "dft", "known_error": "On metals with no moment on V to Ni or in an f shell in our tests, it told rightly whether a magnet has a net moment or is an antiferromagnet in 4 of 7, gave moments to 7 of 18 that have no magnetic order, and made weak magnets' moments several times too large. Its competing phases and elements may have used any of our builds. Put on one zero, their energies agreed within 0.13 meV per atom in nine of ten, but about one magnetic run in fifty ended in another state."}, "notes": ["The moments are spins alone, and a site's is that within a sphere whose radius is about 0.4 of its atom's shortest bond.", "The values with spin–orbit coupling rest on a further run, with no atom moved and the spins started along c. All the others leave it out.", "The polarisation is averaged over about 0.1 eV."], "caution": "Some of these results are doubtful; see the notes after them.", "values": {"magnetic_order": "ferromagnetic", "kind_of_order_is_decided_in_this_method": true, "net_moment_μB_per_formula_unit": 0.65, "magnetisation_T": 0.074, "site_moments_μB": {"Hf": 0.21}, "spin_polarisation_at_fermi_level_percent": 2, "with_spin_orbit": {"sizes_of_spin_moments_μB": {"Hf": 0.21}, "net_spin_moment_μB_per_formula_unit": 0.69}, "without_it_on_the_same_k_points": {"sizes_of_spin_moments_μB": {"Hf": 0.22}, "net_spin_moment_μB_per_formula_unit": 0.72}, "list_of_orders": [{"order": "parallel spins", "energy_meV_per_magnetic_atom": 0}, {"order": "spins opposed in 1/3 of the Hf–Hf pairs at 3.26 Å and 1/3 at 5.24 Å", "energy_meV_per_magnetic_atom": 6.9}, {"order": "spins opposed in none of the Hf–Hf pairs at 3.26 Å and all at 5.24 Å (0.2 μB on only half of the Hf)", "energy_meV_per_magnetic_atom": 10.2}, {"order": "no moments", "energy_meV_per_magnetic_atom": 12.1}]}, "structure": {"cell": {"a": 5.302, "c": 12.744}, "sites": [["Hf", "6c", 0, 0, 0.3768], ["Au", "3a", 0, 0, 0], ["Al", "9d", 0.5, 0, 0.5]], "relaxed_in": "r²SCAN", "starting_structure": "a calculated one from the Materials Project"}, "ground_state": {"method": "r²SCAN", "program": "dft", "energy_above_hull_meV_per_atom": 0}, "notes_on_the_results": {"notes": ["By their coarse meshes of k-points, the list's energies can be several meV off.", "DFT often gives a metal weak moments that the real one lacks, so this one's may not be real.", "This is the lowest state found from ten collinear starts. The list's distances and energies, per Hf, are from rougher runs with fewer k-points, on the structure relaxed from parallel spins. With the two compared states relaxed and with the full k-points, the best other state lies 6.1 meV per Hf higher."]}}